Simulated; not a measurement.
{"formula": "SrGdAgTe3", "space_group": "Cmcm", "property": "Bader charges", "method": {"name": "r²SCAN+rVV10, with Bader's analysis of the density", "program": "our DFT code", "known_error": "In our tests on over 100 crystals, our DFT code's and VASP's mean charges of an element differed by 0.01 e in the median, and by about 0.3 e at most, in perchlorates, where our DFT code's match a calculation with all the electrons."}, "notes": ["Sites are numbered by element in the order of the structure's list, and are given only where an element's atoms differ by 0.05 e or more.", "A Bader charge is not an oxidation state: in a salt it's usually smaller, and in an alloy it also counts how the atoms share the space.", "Our own script averages the atoms' charges, and gives any maximum of the density on a bond between two like atoms of a non-metal or metalloid to those atoms.", "The values leave out spin–orbit coupling.", "The remaining notes are on the crystal's structure and ground state.", "Without spin–orbit coupling, a narrow gap in r²SCAN+rVV10 of a compound of Sb, Te, Hg or Tl can be too wide as well as too narrow.", "With spin–orbit coupling a gap in r²SCAN+rVV10 is usually too narrow, so it needn't be nearer the real one than the gap without.", "r²SCAN+rVV10 can choose the wrong magnetic order, or give one to a crystal that really has none."], "caution": "The crystal's structure or ground state is in some doubt; see the notes after the results.", "structure": {"cell": {"a": 4.423, "b": 14.693, "c": 11.404}, "sites": [["Ag", "4c", 0, 0.4725, 0.25], ["Sr", "4c", 0, 0.7595, 0.25], ["Gd", "4a", 0, 0, 0], ["Te", "4c", 0, 0.0896, 0.25], ["Te", "8f", 0, 0.3566, 0.0576]], "relaxed_in": "r²SCAN+rVV10", "starting_structure": "a calculated one from the Alexandria database"}, "values": {"mean_charges_e": {"Ag": -0.03, "Sr": 1.51, "Gd": 1.75, "Te": -1.08}, "charges_of_unlike_sites_e": {"Te1": -1.03, "Te2": -1.1}, "mean_basin_volumes_Å3": {"Ag": 22.1, "Sr": 20.8, "Gd": 18.6, "Te": 41.3}}, "ground_state": {"method": "r²SCAN+rVV10", "program": "our DFT code", "energy_above_hull_meV_per_atom": 0, "magnetic_order": "antiferromagnetic", "kind_of_order_is_decided_in_this_method": false}, "notes_on_the_results": {"notes": ["The remaining notes are on the crystal's structure and ground state.", "The magnetic order is undecided, since the lowest states are too close to rank with confidence.", "The gap depends on the order: in r²SCAN+rVV10 and on the same k-points, another state, with a net moment of 7.0 μB per formula unit, has a gap that is 0.29 eV narrower.", "The ground state's band edges weren't searched for again with spin–orbit coupling, so its gap with that may be too wide."]}, "run_times": {"this_property": ["Our DFT code, r²SCAN+rVV10 single point with Bader charges (24 atoms, 72 k-points, spin-polarised): 93 s on 16 vCPUs (AMD EPYC)."]}}